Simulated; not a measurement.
{"formula": "Y3Al5O12", "space_group": "Ia-3d", "property": "the elastic constants, and the bulk, shear and Young's moduli", "method": {"name": "small strains, starting from the crystal as relaxed in MS2", "program": "VASP 6.6.1", "run_in": "MS2", "as_run": ["VASP strained the relaxed crystal, in MS2."], "in_general": "The cell is strained slightly along each independent direction, its atoms are relaxed, and the elastic constants are read from the stresses, in the ground state's own method and magnetic order. The moduli are Hill's means for a dense polycrystal at 0 K. They say how a perfect crystal gives at first, and nothing of when it yields or breaks. Our DFT code, VASP or ABINIT gives the forces and stresses, and our own scripts fit the constants to them. Outside our DFT code they also relax the atoms, and they correct VASP's stress for its cutoff."}, "notes": ["VASP strained the relaxed crystal, in MS2."], "structure": {"cell": {"a": 11.998}, "sites": [["Y", "24c", 0.125, 0, 0.25], ["Al", "16a", 0, 0, 0], ["Al", "24d", 0.375, 0, 0.25], ["O", "96h", 0.0306, 0.0504, 0.6488]], "relaxed_in": "MS2", "starting_structure": "a measured one from the Crystallography Open Database"}, "values": {"bulk_modulus_in_GPa": 185, "shear_modulus_in_GPa": 111, "Young's_modulus_in_GPa": 277}, "notes_on_the_results": {"notes": ["Elastic constants in GPa (atoms relaxed under strains of about 1%): C₁₁ = 331, C₁₂ = 113, C₄₄ = 112.", "A polycrystal, by Hill's mean: bulk modulus 185 GPa, shear modulus 111 GPa, Young's modulus 277 GPa, Poisson's ratio 0.25."]}, "run_times": {"this_calculation": ["The learned potential PET-OMat, finite-difference Hessian to precondition DFT's relaxation, 2 runs (80 atoms): 26 s each on 4 vCPUs (AMD EPYC).", "VASP, MS2 relaxation in a fixed cell for the elastic constants, 2 runs (80 atoms, 3×3×3 k-mesh, 3 steps): 22 to 24 min each on 32 vCPUs (AMD EPYC).", "Together these used 25 vCPU-hours."]}}